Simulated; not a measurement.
{"series": "on hydroxylated α-Al₂O₃(0001), with 15.3 bridging OH per nm²: first MF₆ binds at O–H and loses F as HF; and in this step the grafted group loses F as HF to another O–H", "what_changes": "the central atom M", "about": "These values are gathered from the members' own records, and the series may have further members that aren't given here. A pair of members is compared in the methods that have both. The methods disagree on it if two put it in opposite orders, each by more than any stated margin, and it's otherwise too close to tell if one is within that margin. Signs are counted likewise. A percentage is null where the mean size is within the margin. Agreement between methods doesn't show that they're right.", "quantities": [{"quantity": "the barrier from the lowest earlier minimum on the surface to the saddle, in eV", "methods_and_checks": ["Plane-wave PAW DFT on slabs in the DFT code, with no zero-point terms. A learned potential proposed the structures, r²SCAN+rVV10 converged them, and any other method is a single point on those. This sort of step missed our check against measurements. Against 4 measured apparent activation energies, of silanes with silica's OH and of water with Al–CH₃, with zero-point terms added, r²SCAN+rVV10 was off by 0.27 eV on average (31% of their mean size), and too low in 2. On the same structures the error was 0.26 eV (30%) in HSE06-D3(BJ), 0.28 eV (33%) in rev-vdW-DF2, 0.48 eV (56%) in RPBE. Of 5 differences over 0.3 eV between those cases, r²SCAN+rVV10 had the right sign in 3, and was off by 0.45 eV (55%) on average. One reference was measured in supercritical CO₂, and one is our slope through two measured rates. No barrier of a metal precursor, or on a nitride, was checked. As a rough test of energies, one molecule's ligand exchanges in r²SCAN+rVV10 released this share of a whole cycle's measured heat, which includes the film's condensation: 72% for Al₂O₃. RPBE has no dispersion term, so can put a state that dispersion binds, as it does a large adsorbed molecule, far too high. The methods' agreement is therefore also counted without it."], "members": [{"member": "Mo", "note": "Its own record lists a doubt.", "r²SCAN+rVV10": 1.4, "HSE06-D3(BJ)": 1.58, "rev-vdW-DF2": 1.46, "RPBE": 1.79, "ωB97M-V": 1.58}, {"member": "W", "r²SCAN+rVV10": 1.21, "HSE06-D3(BJ)": 1.39, "rev-vdW-DF2": 1.3, "RPBE": 1.82, "ωB97M-V": 1.35}], "agreement": {"margin": 0.03, "all methods but RPBE": {"on_each_member's_sign": {"agree": 2, "disagree": 0}, "on_each_pair's_order": {"agree": 1, "disagree": 0}}, "all methods": {"on_each_member's_sign": {"agree": 2, "disagree": 0}, "on_each_pair's_order": {"agree": 0, "disagree": 0, "too_close_to_tell": 1}}, "HSE06-D3(BJ) against r²SCAN+rVV10": {"on_each_member's_sign": {"agree": 2, "disagree": 0}, "on_each_pair's_order": {"agree": 1, "disagree": 0}, "mean_difference": 0.18, "mean_absolute_difference_as_percent_of_the_mean_size": 13.8, "mean_absolute_difference_in_changes_between_members_as_percent_of_their_mean_size": 0.0}, "rev-vdW-DF2 against r²SCAN+rVV10": {"on_each_member's_sign": {"agree": 2, "disagree": 0}, "on_each_pair's_order": {"agree": 1, "disagree": 0}, "mean_difference": 0.075, "mean_absolute_difference_as_percent_of_the_mean_size": 5.7, "mean_absolute_difference_in_changes_between_members_as_percent_of_their_mean_size": 15.8}, "ωB97M-V against r²SCAN+rVV10": {"on_each_member's_sign": {"agree": 2, "disagree": 0}, "on_each_pair's_order": {"agree": 1, "disagree": 0}, "mean_difference": 0.16, "mean_absolute_difference_as_percent_of_the_mean_size": 12.3, "mean_absolute_difference_in_changes_between_members_as_percent_of_their_mean_size": 21.1}, "RPBE against r²SCAN+rVV10": {"on_each_member's_sign": {"agree": 2, "disagree": 0}, "on_each_pair's_order": {"agree": 0, "disagree": 0, "too_close_to_tell": 1}, "mean_difference": 0.5, "mean_absolute_difference_as_percent_of_the_mean_size": 38.3, "mean_absolute_difference_in_changes_between_members_as_percent_of_their_mean_size": 115.8}}}, {"quantity": "the largest rise on the whole way from the reactants to the products, any desorption included, in eV", "methods_and_checks": ["Plane-wave PAW DFT on slabs in the DFT code, with no zero-point terms. A learned potential proposed the structures, r²SCAN+rVV10 converged them, and any other method is a single point on those. This sort of step missed our check against measurements. Against 4 measured apparent activation energies, of silanes with silica's OH and of water with Al–CH₃, with zero-point terms added, r²SCAN+rVV10 was off by 0.27 eV on average (31% of their mean size), and too low in 2. On the same structures the error was 0.26 eV (30%) in HSE06-D3(BJ), 0.28 eV (33%) in rev-vdW-DF2, 0.48 eV (56%) in RPBE. Of 5 differences over 0.3 eV between those cases, r²SCAN+rVV10 had the right sign in 3, and was off by 0.45 eV (55%) on average. One reference was measured in supercritical CO₂, and one is our slope through two measured rates. No barrier of a metal precursor, or on a nitride, was checked. As a rough test of energies, one molecule's ligand exchanges in r²SCAN+rVV10 released this share of a whole cycle's measured heat, which includes the film's condensation: 72% for Al₂O₃. RPBE has no dispersion term, so can put a state that dispersion binds, as it does a large adsorbed molecule, far too high. The methods' agreement is therefore also counted without it."], "members": [{"member": "Mo", "note": "Its own record lists a doubt.", "r²SCAN+rVV10": 1.4, "HSE06-D3(BJ)": 1.58, "rev-vdW-DF2": 1.46, "RPBE": 1.79, "ωB97M-V": 1.58}, {"member": "W", "r²SCAN+rVV10": 1.21, "HSE06-D3(BJ)": 1.39, "rev-vdW-DF2": 1.3, "RPBE": 1.82, "ωB97M-V": 1.35}], "agreement": {"margin": 0.03, "all methods but RPBE": {"on_each_member's_sign": {"agree": 2, "disagree": 0}, "on_each_pair's_order": {"agree": 1, "disagree": 0}}, "all methods": {"on_each_member's_sign": {"agree": 2, "disagree": 0}, "on_each_pair's_order": {"agree": 0, "disagree": 0, "too_close_to_tell": 1}}, "HSE06-D3(BJ) against r²SCAN+rVV10": {"on_each_member's_sign": {"agree": 2, "disagree": 0}, "on_each_pair's_order": {"agree": 1, "disagree": 0}, "mean_difference": 0.18, "mean_absolute_difference_as_percent_of_the_mean_size": 13.8, "mean_absolute_difference_in_changes_between_members_as_percent_of_their_mean_size": 0.0}, "rev-vdW-DF2 against r²SCAN+rVV10": {"on_each_member's_sign": {"agree": 2, "disagree": 0}, "on_each_pair's_order": {"agree": 1, "disagree": 0}, "mean_difference": 0.075, "mean_absolute_difference_as_percent_of_the_mean_size": 5.7, "mean_absolute_difference_in_changes_between_members_as_percent_of_their_mean_size": 15.8}, "ωB97M-V against r²SCAN+rVV10": {"on_each_member's_sign": {"agree": 2, "disagree": 0}, "on_each_pair's_order": {"agree": 1, "disagree": 0}, "mean_difference": 0.16, "mean_absolute_difference_as_percent_of_the_mean_size": 12.3, "mean_absolute_difference_in_changes_between_members_as_percent_of_their_mean_size": 21.1}, "RPBE against r²SCAN+rVV10": {"on_each_member's_sign": {"agree": 2, "disagree": 0}, "on_each_pair's_order": {"agree": 0, "disagree": 0, "too_close_to_tell": 1}, "mean_difference": 0.5, "mean_absolute_difference_as_percent_of_the_mean_size": 38.3, "mean_absolute_difference_in_changes_between_members_as_percent_of_their_mean_size": 115.8}}}, {"quantity": "the reaction energy, in eV", "methods_and_checks": ["Plane-wave PAW DFT on slabs in the DFT code, with no zero-point terms. A learned potential proposed the structures, r²SCAN+rVV10 converged them, and any other method is a single point on those. This sort of step missed our check against measurements. Against 4 measured apparent activation energies, of silanes with silica's OH and of water with Al–CH₃, with zero-point terms added, r²SCAN+rVV10 was off by 0.27 eV on average (31% of their mean size), and too low in 2. On the same structures the error was 0.26 eV (30%) in HSE06-D3(BJ), 0.28 eV (33%) in rev-vdW-DF2, 0.48 eV (56%) in RPBE. Of 5 differences over 0.3 eV between those cases, r²SCAN+rVV10 had the right sign in 3, and was off by 0.45 eV (55%) on average. One reference was measured in supercritical CO₂, and one is our slope through two measured rates. No barrier of a metal precursor, or on a nitride, was checked. As a rough test of energies, one molecule's ligand exchanges in r²SCAN+rVV10 released this share of a whole cycle's measured heat, which includes the film's condensation: 72% for Al₂O₃. RPBE has no dispersion term, so can put a state that dispersion binds, as it does a large adsorbed molecule, far too high. The methods' agreement is therefore also counted without it."], "members": [{"member": "Mo", "note": "Its own record lists a doubt.", "r²SCAN+rVV10": 0.45, "HSE06-D3(BJ)": 0.42, "rev-vdW-DF2": 0.44, "RPBE": 0.47, "ωB97M-V": 0.4}, {"member": "W", "r²SCAN+rVV10": 0.42, "HSE06-D3(BJ)": 0.35, "rev-vdW-DF2": 0.39, "RPBE": 0.41, "ωB97M-V": 0.36}], "agreement": {"margin": 0.03, "all methods but RPBE": {"on_each_member's_sign": {"agree": 2, "disagree": 0}, "on_each_pair's_order": {"agree": 0, "disagree": 0, "too_close_to_tell": 1}}, "all methods": {"on_each_member's_sign": {"agree": 2, "disagree": 0}, "on_each_pair's_order": {"agree": 0, "disagree": 0, "too_close_to_tell": 1}}, "HSE06-D3(BJ) against r²SCAN+rVV10": {"on_each_member's_sign": {"agree": 2, "disagree": 0}, "on_each_pair's_order": {"agree": 0, "disagree": 0, "too_close_to_tell": 1}, "mean_difference": -0.05, "mean_absolute_difference_as_percent_of_the_mean_size": 11.5, "mean_absolute_difference_in_changes_between_members_as_percent_of_their_mean_size": 133.3}, "rev-vdW-DF2 against r²SCAN+rVV10": {"on_each_member's_sign": {"agree": 2, "disagree": 0}, "on_each_pair's_order": {"agree": 0, "disagree": 0, "too_close_to_tell": 1}, "mean_difference": -0.02, "mean_absolute_difference_as_percent_of_the_mean_size": 4.6, "mean_absolute_difference_in_changes_between_members_as_percent_of_their_mean_size": 66.7}, "ωB97M-V against r²SCAN+rVV10": {"on_each_member's_sign": {"agree": 2, "disagree": 0}, "on_each_pair's_order": {"agree": 0, "disagree": 0, "too_close_to_tell": 1}, "mean_difference": -0.055, "mean_absolute_difference_as_percent_of_the_mean_size": 12.6, "mean_absolute_difference_in_changes_between_members_as_percent_of_their_mean_size": 33.3}, "RPBE against r²SCAN+rVV10": {"on_each_member's_sign": {"agree": 2, "disagree": 0}, "on_each_pair's_order": {"agree": 0, "disagree": 0, "too_close_to_tell": 1}, "mean_difference": 0.005, "mean_absolute_difference_as_percent_of_the_mean_size": 3.4, "mean_absolute_difference_in_changes_between_members_as_percent_of_their_mean_size": 100.0}}}]}